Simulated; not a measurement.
{"material": "amorphous Si₀.₈Hf₀.₂O₁.₇₁N₀.₁₉ on 4H-SiC", "family": "amorphous insulators on GaN and silicon carbide", "design": {"channel": "4H-SiC", "host": "Si", "guest": "Hf", "share": 0.2, "nitrogen": 0.1}, "what": "one cell of amorphous Si₀.₈Hf₀.₂O₁.₇₁N₀.₁₉", "formula": "Hf8N8O68Si32", "method": "Quenched from the melt with the learned potential PET-MAD, which also gave the vibrations, and relaxed with its cell in r²SCAN (our DFT code). The gap with vibrations is from one snapshot, so its difference from the gap at rest is noisy. A gap is at Γ. It passes over one filled level for every 20 anions, and up to as many empty ones that are spread over fewer than ten atoms. The optical permittivity is from r²SCAN in VASP.", "check_against_measurements": {"summary": "Barriers for holes were compared with 18 photoemission values from three groups, mostly of simple oxides on GaN. A change of insulator within one group's values was 0.63 eV off, against 1.03 eV for predicting no change, but among the metal oxides alone it was hardly better than predicting no change. Barriers for electrons failed the same check (1.6 eV off, no better than no change), and oxynitrides, the interface's own dipole and the other properties are unchecked.", "properties": {"barrier for holes": {"bar": "missed, with an error in a change of 0.63 eV, where 0.5 was allowed and predicting no change gives 1.03", "least_change_taken_as_resolved": "0.65 eV"}}, "failed": {"barrier for electrons": "an error in a change of 1.63 eV, against a bar of 0.50 and 1.60 for predicting no change"}}, "known_limit": "Against 12 measured cases on GaN and SiC, ten of this method's conduction edges were within about 0.8 eV, as often high as low. MgO's was about 3 eV too low, and that of an oxide of Al and Ti 1.5 eV too high. So a change in the barrier for electrons between insulators was no better than predicting none.", "caveats": ["By our own rule, a cell is partly crystallised if its cations' strongest Bragg peak is over half a perfect crystal's. Glassy ones have 0.15 to 0.4 of it, and some lie between.", "The hybrid's gaps of these glasses can miss those of real films by about 2 eV either way. Silica's is 9.9 eV against a measured 8.9 (Afanas'ev and Stesmans, 2000), and MgO's barriers on GaN are 2.3 eV for holes and 0.1 for electrons, against a measured 1.2 and 2.8 (Supardan and colleagues, 2019)."], "quench_ps": 13.8, "partly_crystallised": false, "density_g_cm3": 3.55, "optical_permittivity_zz": 2.621, "gap_ev": {"r2scan": 4.845, "hse06": 6.159, "dielectric_dependent_pbe0": 7.942, "dielectric_dependent_pbe0_with_vibrations": 7.417}, "cations": {"Hf": {"anions_around": 6.0, "median_bond_angstrom": 2.12}, "Si": {"anions_around": 4.0, "median_bond_angstrom": 1.631}}, "largest_force_left_ev_angstrom": 0.042, "structure_from_learned_potential": {"lattice_angstrom": [[11.839, 0.0, 0.0], [0.0, 11.839, 0.0], [0.0, 0.0, 11.839]], "sites_fractional": [["O", 0.0733, 0.9622, 0.861], ["Hf", 0.5232, 0.0386, 0.7204], ["N", 0.5263, 0.194, 0.9739], ["O", 0.4889, 0.4107, 0.5814], ["Si", 0.786, 0.2042, 0.7559], ["O", 0.7712, 0.9396, 0.0427], ["Si", 0.0603, 0.7834, 0.3168], ["O", 0.9269, 0.3539, 0.5749], ["Si", 0.6992, 0.4412, 0.7709], ["O", 0.3176, 0.2917, 0.5087], ["O", 0.2571, 0.8328, 0.8695], ["Si", 0.6807, 0.4095, 0.1122], ["O", 0.4974, 0.1211, 0.1947], ["Si", 0.7312, 0.5981, 0.9792], ["O", 0.0421, 0.864, 0.4279], ["O", 0.7311, 0.0979, 0.4169], ["Si", 0.3196, 0.8389, 0.6277], ["Si", 0.3618, 0.4171, 0.5301], ["N", 0.581, 0.5738, 0.4409], ["Si", 0.1005, 0.5325, 0.0381], ["O", 0.2667, 0.0819, 0.5536], ["O", 0.4187, 0.5696, 0.7678], ["O", 0.5718, 0.8418, 0.3882], ["O", 0.5723, 0.4172, 0.8138], ["O", 0.7558, 0.9168, 0.2955], ["Si", 0.8009, 0.0439, 0.3094], ["O", 0.405, 0.1309, 0.3905], ["O", 0.2823, 0.0907, 0.1964], ["Si", 0.0377, 0.5353, 0.3839], ["O", 0.9334, 0.0401, 0.3472], ["O", 0.7039, 0.7047, 0.2603], ["Si", 0.1154, 0.3807, 0.2176], ["O", 0.3733, 0.8736, 0.5073], ["O", 0.0604, 0.4055, 0.3384], ["O", 0.5812, 0.8587, 0.1641], ["O", 0.3599, 0.2798, 0.1134], ["O", 0.3202, 0.6384, 0.1688], ["Si", 0.9724, 0.9788, 0.4642], ["Si", 0.4356, 0.8431, 0.3887], ["N", 0.7953, 0.3392, 0.7985], ["O", 0.2352, 0.4421, 0.2188], ["Si", 0.3674, 0.1637, 0.5168], ["Si", 0.2429, 0.1944, 0.1171], ["O", 0.9462, 0.7727, 0.2432], ["Hf", 0.0556, 0.1229, 0.9083], ["Hf", 0.9929, 0.2098, 0.641], ["Si", 0.6231, 0.4826, 0.3312], ["O", 0.7934, 0.1087, 0.1897], ["O", 0.0328, 0.4429, 0.1199], ["O", 0.4992, 0.5178, 0.2592], ["O", 0.0236, 0.5469, 0.9209], ["Hf", 0.6208, 0.8644, 0.0034], ["O", 0.1371, 0.2516, 0.1841], ["O", 0.9135, 0.1534, 0.7877], ["Si", 0.752, 0.0499, 0.5449], ["Hf", 0.1843, 0.3896, 0.8391], ["O", 0.8538, 0.9567, 0.5345], ["O", 0.3457, 0.3637, 0.8176], ["O", 0.6358, 0.5124, 0.0343], ["O", 0.6797, 0.7192, 0.9541], ["Hf", 0.8884, 0.4122, 0.9425], ["Si", 0.0108, 0.4511, 0.6199], ["O", 0.1984, 0.1633, 0.9925], ["Si", 0.4942, 0.2249, 0.1023], ["Si", 0.2991, 0.5864, 0.703], ["N", 0.8485, 0.5755, 0.0539], ["N", 0.118, 0.6438, 0.3288], ["O", 0.0963, 0.3595, 0.6863], ["O", 0.0592, 0.7486, 0.7955], ["O", 0.7619, 0.5357, 0.8544], ["O", 0.9076, 0.5604, 0.3512], ["O", 0.7876, 0.3466, 0.0578], ["O", 0.6464, 0.3811, 0.4236], ["Si", 0.6529, 0.831, 0.2761], ["Si", 0.3798, 0.8945, 0.8554], ["N", 0.044, 0.0691, 0.5499], ["O", 0.3991, 0.7121, 0.3637], ["O", 0.6474, 0.9978, 0.6121], ["O", 0.2827, 0.4831, 0.6151], ["O", 0.5716, 0.3329, 0.1505], ["Si", 0.8225, 0.0632, 0.0614], ["O", 0.4329, 0.488, 0.9759], ["Si", 0.6309, 0.1278, 0.9193], ["Hf", 0.8495, 0.6392, 0.2162], ["O", 0.4253, 0.8659, 0.7171], ["Si", 0.445, 0.4565, 0.8449], ["N", 0.1951, 0.9075, 0.6703], ["Si", 0.4512, 0.5889, 0.3761], ["O", 0.3881, 0.0281, 0.8305], ["O", 0.4618, 0.8419, 0.9464], ["O", 0.2952, 0.705, 0.6355], ["O", 0.0323, 0.3148, 0.9079], ["Si", 0.1405, 0.8621, 0.8016], ["O", 0.692, 0.477, 0.637], ["O", 0.1334, 0.1396, 0.7312], ["Si", 0.1967, 0.6822, 0.2079], ["O", 0.1191, 0.6523, 0.0948], ["O", 0.3601, 0.4981, 0.4199], ["O", 0.6103, 0.9948, 0.8811], ["O", 0.4633, 0.1479, 0.6118], ["Si", 0.6059, 0.4608, 0.5329], ["O", 0.757, 0.1433, 0.9687], ["O", 0.0598, 0.5281, 0.5192], ["Hf", 0.3668, 0.4827, 0.1251], ["O", 0.2134, 0.4644, 0.9996], ["O", 0.9537, 0.0859, 0.0317], ["Si", 0.3957, 0.067, 0.2701], ["O", 0.6544, 0.1633, 0.7807], ["O", 0.9715, 0.5462, 0.7149], ["O", 0.1709, 0.8166, 0.2358], ["Si", 0.1619, 0.0439, 0.6301], ["O", 0.8015, 0.1643, 0.6191], ["O", 0.7179, 0.4714, 0.2341], ["Si", 0.0605, 0.6128, 0.798], ["O", 0.3951, 0.933, 0.2951], ["N", 0.1895, 0.5595, 0.7881]]}, "structure_after_r2scan": {"lattice_angstrom": [[11.936, -0.026, -0.096], [-0.026, 11.701, -0.063], [-0.096, -0.063, 11.813]], "sites_fractional": [["O", 0.0728, 0.9633, 0.8592], ["Hf", 0.5234, 0.0394, 0.7167], ["N", 0.5298, 0.1935, 0.9762], ["O", 0.4888, 0.4106, 0.5815], ["Si", 0.7855, 0.2011, 0.7596], ["O", 0.7696, 0.94, 0.0453], ["Si", 0.0597, 0.784, 0.3163], ["O", 0.9249, 0.3537, 0.5723], ["Si", 0.6988, 0.4391, 0.7728], ["O", 0.3167, 0.2924, 0.5042], ["O", 0.2585, 0.8392, 0.8704], ["Si", 0.6834, 0.4073, 0.1147], ["O", 0.4972, 0.1187, 0.1963], ["Si", 0.7304, 0.5981, 0.9818], ["O", 0.0402, 0.8639, 0.4289], ["O", 0.731, 0.1012, 0.4176], ["Si", 0.3188, 0.84, 0.6286], ["Si", 0.3623, 0.418, 0.5295], ["N", 0.5826, 0.5714, 0.4415], ["Si", 0.1032, 0.5317, 0.0353], ["O", 0.2625, 0.0853, 0.554], ["O", 0.4183, 0.5696, 0.7715], ["O", 0.5712, 0.8478, 0.3901], ["O", 0.5727, 0.4164, 0.8148], ["O", 0.7545, 0.9195, 0.2955], ["Si", 0.8002, 0.0479, 0.3098], ["O", 0.3957, 0.1289, 0.3857], ["O", 0.2844, 0.0848, 0.1834], ["Si", 0.0395, 0.5342, 0.3817], ["O", 0.9318, 0.0428, 0.3486], ["O", 0.7014, 0.7062, 0.264], ["Si", 0.1166, 0.3791, 0.214], ["O", 0.3742, 0.875, 0.5092], ["O", 0.0608, 0.4034, 0.3337], ["O", 0.5793, 0.8607, 0.1651], ["O", 0.3636, 0.2802, 0.1141], ["O", 0.3204, 0.6416, 0.1709], ["Si", 0.9699, 0.9787, 0.4648], ["Si", 0.4358, 0.8445, 0.3904], ["N", 0.7966, 0.3383, 0.8007], ["O", 0.2343, 0.4443, 0.2164], ["Si", 0.3637, 0.1631, 0.513], ["Si", 0.2466, 0.1951, 0.1116], ["O", 0.9452, 0.7735, 0.243], ["Hf", 0.0518, 0.124, 0.9098], ["Hf", 0.9888, 0.211, 0.6435], ["Si", 0.6216, 0.4783, 0.3314], ["O", 0.7935, 0.1136, 0.1902], ["O", 0.0346, 0.4403, 0.1139], ["O", 0.4983, 0.5151, 0.2591], ["O", 0.0236, 0.5497, 0.9203], ["Hf", 0.619, 0.8656, 0.0049], ["O", 0.142, 0.2489, 0.1812], ["O", 0.9117, 0.1481, 0.7902], ["Si", 0.7504, 0.048, 0.5441], ["Hf", 0.1867, 0.3804, 0.8374], ["O", 0.8516, 0.9548, 0.532], ["O", 0.3475, 0.3602, 0.8167], ["O", 0.6379, 0.5097, 0.0358], ["O", 0.6751, 0.7182, 0.9566], ["Hf", 0.8889, 0.4147, 0.9468], ["Si", 0.0112, 0.4514, 0.6166], ["O", 0.2004, 0.1724, 0.9844], ["Si", 0.4972, 0.2234, 0.1049], ["Si", 0.2986, 0.5852, 0.7062], ["N", 0.8485, 0.5776, 0.0561], ["N", 0.1179, 0.6438, 0.3271], ["O", 0.0956, 0.3592, 0.6834], ["O", 0.0645, 0.748, 0.7929], ["O", 0.7617, 0.5359, 0.8567], ["O", 0.9099, 0.5605, 0.3517], ["O", 0.79, 0.3459, 0.0601], ["O", 0.6438, 0.3758, 0.4236], ["Si", 0.6507, 0.8336, 0.2781], ["Si", 0.3804, 0.9005, 0.8564], ["N", 0.0408, 0.0691, 0.5537], ["O", 0.4018, 0.7117, 0.3657], ["O", 0.6463, 0.9956, 0.6098], ["O", 0.2839, 0.4822, 0.6153], ["O", 0.5774, 0.3295, 0.1563], ["Si", 0.8231, 0.0647, 0.0628], ["O", 0.435, 0.486, 0.9781], ["Si", 0.6319, 0.1271, 0.9195], ["Hf", 0.8457, 0.6402, 0.2199], ["O", 0.4252, 0.8666, 0.7191], ["Si", 0.4461, 0.4546, 0.8462], ["N", 0.1963, 0.91, 0.6704], ["Si", 0.4538, 0.5877, 0.3772], ["O", 0.3911, 0.0346, 0.8277], ["O", 0.4598, 0.8476, 0.9499], ["O", 0.2935, 0.705, 0.639], ["O", 0.0306, 0.3148, 0.905], ["Si", 0.1426, 0.8641, 0.8004], ["O", 0.6916, 0.4737, 0.6388], ["O", 0.1321, 0.1444, 0.7337], ["Si", 0.1974, 0.6839, 0.2092], ["O", 0.1223, 0.6524, 0.0937], ["O", 0.361, 0.4991, 0.4196], ["O", 0.6114, 0.993, 0.8788], ["O", 0.4631, 0.1459, 0.605], ["Si", 0.6055, 0.4578, 0.5333], ["O", 0.759, 0.1429, 0.9665], ["O", 0.0631, 0.5263, 0.5172], ["Hf", 0.3649, 0.4846, 0.1244], ["O", 0.2144, 0.4618, 0.9973], ["O", 0.9536, 0.0862, 0.0342], ["Si", 0.3932, 0.0633, 0.2649], ["O", 0.6529, 0.1643, 0.7805], ["O", 0.9731, 0.5471, 0.7119], ["O", 0.169, 0.8192, 0.2379], ["Si", 0.1607, 0.0474, 0.6315], ["O", 0.7997, 0.1618, 0.6221], ["O", 0.7185, 0.4728, 0.2377], ["Si", 0.0635, 0.6108, 0.7975], ["O", 0.392, 0.929, 0.2933], ["N", 0.1906, 0.5546, 0.79]]}, "run_times": ["r²SCAN and HSE06 on the channel's crystal in our DFT code (8 atoms): 8 s on 16 vCPUs (Intel Xeon).", "melt, quench and vibrations of the glass with PET-MAD, 6 runs (116 atoms): 3,209 to 3,481 s each on 4 vCPUs (AMD EPYC).", "r²SCAN relaxation of the glass in our DFT code, 6 runs (116 atoms): 228 to 942 s each on 16 vCPUs (AMD EPYC, Intel Xeon).", "levels of the glass in our DFT code, once with HSE06 and twice with dielectric-dependent PBE0, 6 runs (116 atoms): 462 to 1,252 s each on 16 vCPUs (AMD EPYC, Intel Xeon).", "melt and quench of the insulator on the channel with PET-MAD, 10 runs (281 atoms): 629 to 1,725 s each on 16 vCPUs (AMD EPYC, Intel Xeon).", "r²SCAN relaxation of the stack in our DFT code, 10 runs (377 atoms): 152 to 531 s each on 16 vCPUs (AMD EPYC, Intel Xeon)."]}